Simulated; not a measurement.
{"formula": "CdMnGeCl6", "space_group": "P4_2nm", "property": "magnetic ground state among collinear orders", "method": {"name": "r²SCAN+U+rVV10 (U = 1.7 eV on Mn)", "program": "dft", "known_error": "On oxides and halides with a U in our tests, it told rightly whether a magnet has a net moment or is an antiferromagnet in 158 of 184, missed measured ordered moments by 0.3 μB on average, and gave an order to 10 of 11 that really have none. Its competing phases and elements may have used any of our builds. Put on one zero, their energies agreed within 0.13 meV per atom in nine of ten, but about one magnetic run in fifty ended in another state."}, "notes": ["The moments are spins alone, and a site's is that within a sphere whose radius is about 0.4 of its atom's shortest bond.", "In our tests on five chlorides and bromides, the gap in r²SCAN with a U was up to 1.5 eV too narrow."], "caution": "Some of these results are doubtful; see the notes after them.", "values": {"magnetic_order": "antiferromagnetic", "kind_of_order_is_decided_in_this_method": true, "net_moment_μB_per_formula_unit": 0.0, "site_moments_μB": {"Mn": [4.49, -4.49]}, "list_of_orders": [{"order": "the ground state's order (spins opposed in half of the Mn–Mn pairs at 6.13 Å and half at 7.28 Å)", "energy_meV_per_magnetic_atom": -1.9}, {"order": "spins opposed in all of the Mn–Mn pairs at 6.13 Å and half at 7.28 Å", "energy_meV_per_magnetic_atom": -1.3}, {"order": "spins opposed in none of the Mn–Mn pairs at 6.13 Å and all at 7.28 Å", "energy_meV_per_magnetic_atom": -0.8}, {"order": "spins opposed in none of the Mn–Mn pairs at 6.13 Å and half at 7.28 Å", "energy_meV_per_magnetic_atom": -0.4}, {"order": "parallel spins", "energy_meV_per_magnetic_atom": 0}]}, "structure": {"cell": {"a": 6.134, "c": 11.694}, "sites": [["Cd", "2a", 0, 0, 0], ["Mn", "2a", 0, 0, 0.3339], ["Ge", "2a", 0, 0, 0.667], ["Cl", "4c", 0.1937, 0.1937, 0.1718], ["Cl", "4c", 0.1961, 0.1961, 0.4941], ["Cl", "4c", 0.2056, 0.2056, 0.8358]], "relaxed_in": "r²SCAN+U+rVV10 (U = 1.7 eV on Mn)", "starting_structure": "a calculated one from the Alexandria database"}, "ground_state": {"method": "r²SCAN+U+rVV10", "program": "dft", "energy_above_hull_meV_per_atom": 48}, "notes_on_the_results": {"notes": ["By their coarse meshes of k-points, the list's energies can be several meV off.", "Spins are opposed in half of the Mn–Mn pairs at 6.13 Å and in half at 7.28 Å. The spins form (100) layers 3.1 Å apart, two up and two down. With its spins parallel, the net moment is 5.00 μB per formula unit, which counts the spin outside the spheres too.", "This is the lowest state found from seven collinear starts. The list's distances and energies, per Mn, are from rougher runs with fewer k-points, on the structure relaxed from parallel spins. With the full k-points, and relaxed only where that promised a gain, this state lies 1.8 meV per Mn below parallel spins. Relaxing this order promised next to no gain, so its structure is the one to which the parallel start relaxed."]}}